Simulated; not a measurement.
{"formula": "Cs3ThNp2Se6", "space_group": "C2/m", "property": "magnetic ground state among collinear orders", "method": {"name": "r²SCAN+rVV10", "program": "dft", "known_error": "On compounds of Ce, Yb and the actinides in our tests, it told rightly whether a magnet has a net moment or is an antiferromagnet in 29 of 41, and gave moments to 30 of 43 that have no magnetic order."}, "notes": ["The moments are spins alone, and a site's is that within a sphere whose radius is about 0.4 of its atom's shortest bond.", "The values with spin–orbit coupling rest on a further run, with no atom moved and the spins started along c. All the others leave it out. A small change in an actinide's spin doesn't show that the coupling matters little.", "The polarisation is averaged over about 0.1 eV.", "A partly filled 5f shell has several states in r²SCAN, and a calculation can end in one that is up to 0.1 eV per atom above the lowest, with another gap and another ranking of the magnetic orders. In our tests, r²SCAN's volumes for metals with moments on uranium, plutonium or americium ran from 6% too small to 15% too large.", "The moments on neptunium are the spins alone, without the orbital moment, which opposes the spin and is usually as large or larger. The real moments on neptunium, and their order, may be quite different, and in many such metals they vanish.", "r²SCAN+rVV10 can give a metal moments that are too large, or that the real one lacks, and can choose the wrong order."], "caution": "Some of these results are doubtful; see the notes after them.", "structure": {"cell": {"a": 7.464, "b": 12.925, "c": 8.715, "beta": 106.58}, "sites": [["Cs", "2a", 0, 0, 0], ["Cs", "4g", 0, 0.3323, 0], ["Th", "2d", 0, 0.5, 0.5], ["Np", "4h", 0, 0.1665, 0.5], ["Se", "4i", 0.2339, 0, 0.6926], ["Se", "8j", 0.2291, 0.3348, 0.6921]], "relaxed_in": "r²SCAN+rVV10", "starting_structure": "a calculated one from the Alexandria database"}, "values": {"magnetic_order": "ferromagnetic", "kind_of_order_is_decided_in_this_method": false, "net_moment_μB_per_formula_unit": 8.65, "magnetisation_T": 0.25, "site_moments_μB": {"Th": 0.11, "Np": 3.78}, "spin_polarisation_at_fermi_level_percent": 40, "with_spin_orbit": {"sizes_of_spin_moments_μB": {"Np": 3.68}, "net_spin_moment_μB_per_formula_unit": 8.63}, "without_it_on_the_same_k_points": {"sizes_of_spin_moments_μB": {"Np": 3.79}, "net_spin_moment_μB_per_formula_unit": 8.85}, "list_of_orders": [{"order": "parallel spins", "energy_meV_per_magnetic_atom": 0}, {"order": "spins opposed in 1/3 of the Np–Np pairs at 4.31 Å and all at 8.71 Å", "energy_meV_per_magnetic_atom": 12.8}, {"order": "spins opposed in 1/3 of the Np–Np pairs at 4.31 Å and none at 8.71 Å", "energy_meV_per_magnetic_atom": 18.1}, {"order": "spins opposed in 2/3 of the Np–Np pairs at 4.31 Å and all at 8.71 Å", "energy_meV_per_magnetic_atom": 19.4}, {"order": "spins opposed in all of the Np–Np pairs at 4.31 Å and none at 8.71 Å", "energy_meV_per_magnetic_atom": 27}]}, "ground_state": {"method": "r²SCAN+rVV10", "program": "dft", "energy_above_hull_meV_per_atom": 4}, "notes_on_the_results": {"notes": ["By their coarse meshes of k-points, the list's energies can be several meV off.", "The magnetic order is undecided, since the lowest states are too close to rank with confidence. One of them has opposed spins and no net moment, and the values are for another.", "This is the lowest state found from 13 collinear starts. The list's distances and energies, per Np, are from rougher runs with fewer k-points, on the structure relaxed from parallel spins. With the two compared states relaxed and with the full k-points, the best other state lies 3.2 meV per Np higher. The list leaves out further states, from +26 up.", "The ground state's Fermi level lies about 0.6 eV above a gap of about 0.7 eV, with 1 electron between them for every 12 atoms. It isn't a half-metal: the minority spin has a gap of 2.71 eV, but the Fermi level lies 0.22 eV above it. DFT can miss strong correlation in the 5f bands of neptunium, so the real states at the Fermi level may be quite different."]}}